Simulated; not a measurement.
{"formula": "CeTe", "space_group": "Pm-3m", "property": "magnetic ground state among collinear orders", "method": {"name": "r²SCAN+rVV10", "program": "dft", "known_error": "On compounds of Ce, Yb and the actinides in our tests, it told rightly whether a magnet has a net moment or is an antiferromagnet in 29 of 41, and gave moments to 30 of 43 that have no magnetic order."}, "notes": ["The moments are spins alone, and a site's is that within a sphere whose radius is about 0.4 of its atom's shortest bond.", "The values with spin–orbit coupling rest on a further run, with no atom moved and the spins started along c. All the others leave it out. A small change in Ce's spin doesn't show that the coupling matters little.", "The polarisation is averaged over about 0.1 eV.", "r²SCAN leaves the 4f electron of trivalent Ce at the Fermi level, which can make an insulator a metal. A partly filled 4f shell has several states in r²SCAN, and a calculation can end in one that is up to 0.1 eV per atom above the lowest.", "r²SCAN+rVV10 can give a metal moments that are too large, or that the real one lacks, and can choose the wrong order.", "The moment on Ce is the spin alone, without the orbital moment, which opposes the spin and is usually larger."], "caution": "Some of these results are doubtful; see the notes after them.", "values": {"magnetic_order": "ferromagnetic", "kind_of_order_is_decided_in_this_method": false, "net_moment_μB_per_formula_unit": 1.88, "magnetisation_T": 0.37, "site_moments_μB": {"Ce": 1.47}, "spin_polarisation_at_fermi_level_percent": 66, "with_spin_orbit": {"sizes_of_spin_moments_μB": {"Ce": 1.46}, "net_spin_moment_μB_per_formula_unit": 1.87}, "without_it_on_the_same_k_points": {"sizes_of_spin_moments_μB": {"Ce": 1.47}, "net_spin_moment_μB_per_formula_unit": 1.89}, "list_of_orders_from_another_structure_or_filling": [{"order": "parallel spins", "energy_meV_per_magnetic_atom": 0}, {"order": "spins opposed in 1/3 of the Ce–Ce pairs at 3.89 Å and all at 6.74 Å", "energy_meV_per_magnetic_atom": 62}, {"order": "spins opposed in 2/3 of the Ce–Ce pairs at 3.89 Å and none at 6.74 Å (0.6 to 1.5 μB on Ce)", "energy_meV_per_magnetic_atom": 135}, {"order": "spins opposed in all of the Ce–Ce pairs at 3.89 Å and all at 6.74 Å (0.7 to 1.4 μB on Ce)", "energy_meV_per_magnetic_atom": 278}]}, "measured": ["Measured on CeTe (Fm-3m): ordered moment 0.3 μB (for Ce, at a low temperature).", "Measured on CeTe (Fm-3m): ordered moment 0.3 μB (for Ce)."], "structure": {"cell": {"a": 3.893}, "sites": [["Ce", "1a", 0, 0, 0], ["Te", "1b", 0.5, 0.5, 0.5]], "relaxed_in": "r²SCAN+rVV10", "starting_structure": "a calculated one from the Open Quantum Materials Database"}, "ground_state": {"method": "r²SCAN+rVV10", "program": "dft", "energy_above_hull_meV_per_atom": 94}, "notes_on_the_results": {"notes": ["By their coarse meshes of k-points, the list's energies can be several meV off.", "The runs in the list of orders had another structure, spin state or filling of the orbitals than the ground state, so their energies don't measure the coupling of its spins.", "The crystal lies 94 meV per atom above another structure of this formula, a measured one (COD 9008617) in space group Fm-3m.", "The magnetic order is undecided, since the states that were compared may fill their orbitals differently. The values are for the one that ends lowest. The pairs that Te bridges at over 140° are Ce–Te–Ce at 6.74 Å (180°).", "This is the lowest state found from 17 collinear starts. The list's distances and energies, per Ce, are from rougher runs with fewer k-points, on one structure close to the final one. With the two compared states relaxed and with the full k-points, the best other state lies 60 meV per Ce higher.", "In our runs on such 4f spins, the parallel order and the best opposed one mostly lie within a few meV, so a difference this large probably comes from another filling of the 4f orbitals. So the order is in doubt.", "Parallel spins gain 231 meV per Ce on leaving the crystal's symmetry, under which the electrons share a degenerate level's orbitals equally. That comes from filling some of those orbitals rather than others, together with the distortion, and mostly from the filling if the atoms hardly move.", "Spin–orbit coupling, which the search of orders leaves out, splits an f shell's levels by itself, so the real crystal may gain nothing by distorting."]}}